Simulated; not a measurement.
{"formula": "SrAg3Au9", "space_group": "C2/m", "property": "relaxed structure and formation energy", "method": {"name": "r²SCAN", "program": "our DFT code", "known_error": "On alloys and other crystals with few anions or none in our tests, it missed measured formation enthalpies by 0.05 eV per atom and volumes by 1.5% on average. Its competing phases and elements may have used any of our builds. Put on one zero, their energies agreed within 0.13 meV per atom in nine of ten, but about one magnetic run in fifty ended in another state."}, "notes": ["A learned potential took the relaxation's first steps, and DFT finished it. No distortion of lower symmetry was looked for, except any that an order of spins or orbitals brings, so the crystal may be unstable against one.", "The values with spin–orbit coupling rest on a further run, with no atom moved. All the others leave it out. In our tests on six compounds, our DFT code and VASP differed by 0.01 eV per atom on average in the coupling's effect on the formation energy.", "The hull is built from a list of measured and predicted phases of these elements, in the same method. Most of those were relaxed by a learned potential and then loosely by DFT, which in a few left the potential's cell as it was.", "In our tests the cohesive energies of 22 transition metals missed by 0.4 eV per atom on average, and a compound carries its elements' errors in proportion.", "The states at the Fermi level are averaged over about 0.1 eV.", "A label such as Ag1 counts that element's sites, in the structure's order.", "The formation energy is relative to fcc Sr (ferromagnetic in r²SCAN, unlike the real metal; the moments lower that metal by about 8 meV per Sr atom), fcc Ag and fcc Au.", "Our list of phases has no other structure of this formula, so none was compared."], "values": {"formation_energy_eV_per_atom": -0.208, "energy_above_hull_meV_per_atom": 54, "cohesive_energy_eV_per_atom": 3.38, "band_gap_eV": 0.0, "states_at_fermi_level_per_eV_per_atom": 0.22, "unenhanced_sommerfeld_coefficient_mJ_per_K2_per_mol_of_atoms": 0.52, "density_g_per_cm3": 14.45, "volume_Å3_per_atom": 19.31, "magnetic_order": "none", "formation_energy_with_spin_orbit_eV_per_atom": -0.198, "band_gap_with_spin_orbit_eV": 0.0, "states_at_fermi_level_with_spin_orbit_per_eV_per_atom": 0.23, "dimensions_of_bonding": 3, "is_polar": false, "nearest_neighbours_Å": {"Ag–Au": 2.76, "Au–Au": 2.77, "Sr–Au": 3.29}, "neighbours": {"Sr": "14 Au (4 at 3.29, 8 at 3.49 and 2 at 3.63 Å) and 6 Ag at 3.62 Å", "Ag1": "10 Au (4 at 2.77, 2 at 2.82 and 4 at 2.90 Å) and 2 Sr at 3.62 Å [icosahedron]", "Ag2": "8 Au (4 at 2.76, 2 at 2.88 and 2 at 2.90 Å), 2 Ag at 2.82 Å and 2 Sr at 3.62 Å [icosahedron]", "Au1": "8 Au (4 at 2.77 and 4 at 2.92 Å), 2 Ag at 2.82 Å and 2 Sr at 3.63 Å [icosahedron]", "Au2": "3 Ag (2 at 2.76 and 1 at 2.77 Å), 7 Au at 2.77 to 3.10 Å and 2 Sr at 3.49 Å [distorted icosahedron]", "Au3": "10 Au at 2.86 to 3.52 Å, 3 Ag (1 at 2.88 and 2 at 2.90 Å) and 1 Sr at 3.29 Å"}, "lowest_mixture_of_other_formulas": [{"formula": "SrAu5", "space_group": "P6/mmm", "share_of_atoms": 0.462, "formation_energy_eV_per_atom": -0.482, "structure_is_from": "the Materials Project"}, {"formula": "Ag2Au3", "space_group": "P4/m", "share_of_atoms": 0.385, "formation_energy_eV_per_atom": -0.071, "structure_is_from": "OQMD"}, {"formula": "AgAu", "space_group": "P4/mmm", "share_of_atoms": 0.154, "formation_energy_eV_per_atom": -0.079, "structure_is_by_analogy": true}], "energy_above_that_mixture_meV_per_atom": 54}, "structure": {"cell": {"a": 5.639, "b": 13.335, "c": 7.243, "beta": 112.8}, "sites": [["Sr", "2a", 0, 0, 0], ["Ag", "2c", 0, 0, 0.5], ["Ag", "4e", 0.25, 0.25, 0], ["Au", "2d", 0, 0.5, 0.5], ["Au", "8j", 0.1082, 0.3908, 0.2172], ["Au", "8j", 0.1694, 0.175, 0.3475]], "relaxed_in": "r²SCAN", "before_relaxation": {"source": "a calculated one from the Alexandria database", "space_group": "C2/m", "cell": {"a": 5.625, "b": 13.591, "c": 7.291, "beta": 111.85}, "sites": [["Sr", "2a", 0, 0, 0], ["Ag", "2c", 0, 0, 0.5], ["Ag", "4e", 0.25, 0.25, 0], ["Au", "2d", 0, 0.5, 0.5], ["Au", "8j", 0.1064, 0.3912, 0.2163], ["Au", "8j", 0.1657, 0.1755, 0.3494]]}}, "notes_on_the_results": {"notes": ["No lower state came from starting with parallel spins."]}, "run_times": {"relaxation_and_ground_state": ["The learned potential PET-MAD, first guess at the structure, which DFT may not use (13 atoms): 13 s on 4 vCPUs (Intel Xeon).", "Our DFT code, r²SCAN single point, 2 runs (13 atoms): 30 s (40 k-points, spin-polarised) and 31 s (160 k-points, light settings) on 4 vCPUs (Intel Xeon).", "Our DFT code, r²SCAN single point, 3 runs (13 atoms): from 20 s (160 k-points, spin-polarised, light settings) to 24 s (420 k-points) on 16 vCPUs (Intel Xeon), summing to 64 s.", "Our DFT code, r²SCAN relaxation (13 atoms, 192 k-points, 5 steps): 23 s on 16 vCPUs (Intel Xeon).", "Our DFT code, r²SCAN single point with band energies (13 atoms, 240 k-points, bands at 294 k-points): 60 s on 16 vCPUs (Intel Xeon).", "Our DFT code, r²SCAN single point with density of states (13 atoms, 80 k-points, 640-point k-mesh for the density of states): 21 s on 16 vCPUs (Intel Xeon).", "Our DFT code, r²SCAN+SOC single point with density of states (13 atoms, 80 k-points, 640-point k-mesh for the density of states): 2.5 min on 16 vCPUs (Intel Xeon).", "Together these used 90 vCPU-minutes."]}}